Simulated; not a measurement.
{"formula": "Ca2MgWO6", "space_group": "P2_1/c", "property": "infrared spectrum", "method": {"name": "r²SCAN, from the harmonic vibrations at Γ and the Born charges", "program": "dft", "known_error": "In our tests of r²SCAN on 200 measured infrared and Raman lines of 41 crystals, half of the frequencies were within 1.6% and nine in ten within 7%, soft ones worst, but no intensity was compared with a measurement."}, "notes": ["By symmetry, the optical modes are 12Ag + 12Bg, seen in Raman spectra alone; and 17Au + 16Bu, seen in infrared spectra alone.", "The lines are at their harmonic, transverse frequencies. Stability away from Γ wasn't calculated. Intensities are areas, averaged over directions and for a mole of the formula as it's written. A relative one has the largest as 100, and is null where symmetry forbids the line. Brackets give the direction of the field that is absorbed. Only the main shares of the kinetic energy are given. A line with no motion named may still stretch bonds.", "The values leave out spin–orbit coupling.", "The remaining notes are on the crystal's structure and ground state.", "In a wide-gap oxide of Ti, V, Nb, Ta, Mo or W, the gap in r²SCAN is typically 0 to 15% below the measured edge of absorption, by our tests."], "caution": "Some of these results are doubtful; see the notes after them.", "values": {"infrared_active_lines": 33, "strongest_line_cm-1": 607, "its_intensity_km_per_mol": 951, "total_intensity_km_per_mol": 9891, "highest_polar_longitudinal_frequency_cm-1": 773, "lines": [{"frequency_cm-1": 92, "symmetry": "Au (∥ b)", "relative_intensity": 0, "raman_active": false, "kinetic_energy": "W 65%, Ca 18%, O 16%"}, {"frequency_cm-1": 105, "symmetry": "Bu (⊥ b)", "relative_intensity": 1, "raman_active": false, "kinetic_energy": "W 70%, Ca 17%"}, {"frequency_cm-1": 147, "symmetry": "Au (∥ b)", "relative_intensity": 0, "raman_active": false, "kinetic_energy": "W 82%"}, {"frequency_cm-1": 148, "symmetry": "Au (∥ b)", "relative_intensity": 1, "raman_active": false, "kinetic_energy": "Ca 81%"}, {"frequency_cm-1": 150, "symmetry": "Ag", "relative_intensity": null, "raman_active": true, "kinetic_energy": "O 77%, Ca 23%"}, {"frequency_cm-1": 164, "symmetry": "Bu (⊥ b)", "relative_intensity": 41, "raman_active": false, "kinetic_energy": "Ca 57%, O 37%"}, {"frequency_cm-1": 174, "symmetry": "Ag", "relative_intensity": null, "raman_active": true, "kinetic_energy": "Ca 89%"}, {"frequency_cm-1": 178, "symmetry": "Bg", "relative_intensity": null, "raman_active": true, "kinetic_energy": "Ca 71%, O 29%"}, {"frequency_cm-1": 182, "symmetry": "Bu (⊥ b)", "relative_intensity": 20, "raman_active": false, "kinetic_energy": "Ca 65%, W 19%"}, {"frequency_cm-1": 186, "symmetry": "Au (∥ b)", "relative_intensity": 6, "raman_active": false, "kinetic_energy": "Ca 59%, O 21%"}, {"frequency_cm-1": 187, "symmetry": "Ag", "relative_intensity": null, "raman_active": true, "kinetic_energy": "Ca 82%, O 18%"}, {"frequency_cm-1": 200, "symmetry": "Bg", "relative_intensity": null, "raman_active": true, "kinetic_energy": "O 83%, Ca 17%"}, {"frequency_cm-1": 205, "symmetry": "Bu (⊥ b)", "relative_intensity": 32, "raman_active": false, "kinetic_energy": "Ca 59%, O 26%"}, {"frequency_cm-1": 206, "symmetry": "Bg", "relative_intensity": null, "raman_active": true, "kinetic_energy": "O 88%"}, {"frequency_cm-1": 214, "symmetry": "Bg", "relative_intensity": null, "raman_active": true, "kinetic_energy": "Ca 80%, O 20%"}, {"frequency_cm-1": 222, "symmetry": "Au (∥ b)", "relative_intensity": 36, "raman_active": false, "kinetic_energy": "Ca 68%, O 21%"}, {"frequency_cm-1": 250, "symmetry": "Bg", "relative_intensity": null, "raman_active": true, "kinetic_energy": "Ca 82%, O 18%"}, {"frequency_cm-1": 253, "symmetry": "Au (∥ b)", "relative_intensity": 13, "raman_active": false, "kinetic_energy": "O 70%"}, {"frequency_cm-1": 256, "symmetry": "Ag", "relative_intensity": null, "raman_active": true, "kinetic_energy": "Ca 76%, O 24%"}, {"frequency_cm-1": 265, "symmetry": "Ag", "relative_intensity": null, "raman_active": true, "kinetic_energy": "O 88%"}, {"frequency_cm-1": 266, "symmetry": "Au (∥ b)", "relative_intensity": 49, "raman_active": false, "kinetic_energy": "O 48%, Mg 35%"}, {"frequency_cm-1": 273, "symmetry": "Bu (⊥ b)", "relative_intensity": 78, "raman_active": false, "kinetic_energy": "O 65%, Mg 16%, W 16%"}, {"frequency_cm-1": 283, "symmetry": "Bu (⊥ b)", "relative_intensity": 69, "raman_active": false, "kinetic_energy": "O 66%, W 19%"}, {"frequency_cm-1": 287, "symmetry": "Au (∥ b)", "relative_intensity": 6, "raman_active": false, "kinetic_energy": "O 89%"}, {"frequency_cm-1": 304, "symmetry": "Bu (⊥ b)", "relative_intensity": 49, "raman_active": false, "kinetic_energy": "O 49%, Mg 19%, Ca 17%"}, {"frequency_cm-1": 312, "symmetry": "Ag", "relative_intensity": null, "raman_active": true, "kinetic_energy": "O 85%"}, {"frequency_cm-1": 315, "symmetry": "Au (∥ b)", "relative_intensity": 2, "raman_active": false, "kinetic_energy": "O 58%, Mg 33%"}, {"frequency_cm-1": 316, "symmetry": "Bg", "relative_intensity": null, "raman_active": true, "kinetic_energy": "O 69%, Ca 31%"}, {"frequency_cm-1": 316, "symmetry": "Bu (⊥ b)", "relative_intensity": 20, "raman_active": false, "kinetic_energy": "O 46%, Mg 38%"}, {"frequency_cm-1": 323, "symmetry": "Bu (⊥ b)", "relative_intensity": 50, "raman_active": false, "kinetic_energy": "O 52%, Mg 31%"}, {"frequency_cm-1": 335, "symmetry": "Au (∥ b)", "relative_intensity": 80, "raman_active": false, "kinetic_energy": "O 45%, Mg 42%"}, {"frequency_cm-1": 344, "symmetry": "Au (∥ b)", "relative_intensity": 44, "raman_active": false, "kinetic_energy": "O 53%, Mg 25%"}, {"frequency_cm-1": 358, "symmetry": "Au (∥ b)", "relative_intensity": 8, "raman_active": false, "kinetic_energy": "Mg 73%, O 15%"}, {"frequency_cm-1": 365, "symmetry": "Bu (⊥ b)", "relative_intensity": 58, "raman_active": false, "kinetic_energy": "O 56%, Mg 35%"}, {"frequency_cm-1": 375, "symmetry": "Bu (⊥ b)", "relative_intensity": 29, "raman_active": false, "kinetic_energy": "O 51%, Mg 39%"}, {"frequency_cm-1": 387, "symmetry": "Bu (⊥ b)", "relative_intensity": 40, "raman_active": false, "kinetic_energy": "Mg 62%, O 28%"}, {"frequency_cm-1": 408, "symmetry": "Ag", "relative_intensity": null, "raman_active": true, "kinetic_energy": "O 98%"}, {"frequency_cm-1": 428, "symmetry": "Bg", "relative_intensity": null, "raman_active": true, "kinetic_energy": "O 97%"}, {"frequency_cm-1": 436, "symmetry": "Au (∥ b)", "relative_intensity": 3, "raman_active": false, "kinetic_energy": "O 60%, Mg 25%"}, {"frequency_cm-1": 442, "symmetry": "Bu (⊥ b)", "relative_intensity": 3, "raman_active": false, "kinetic_energy": "O 67%, Mg 16%"}, {"frequency_cm-1": 470, "symmetry": "Ag", "relative_intensity": null, "raman_active": true, "kinetic_energy": "O 100%"}, {"frequency_cm-1": 475, "symmetry": "Bg", "relative_intensity": null, "raman_active": true, "kinetic_energy": "O 99%"}, {"frequency_cm-1": 477, "symmetry": "Ag", "relative_intensity": null, "raman_active": true, "kinetic_energy": "O 100%"}, {"frequency_cm-1": 483, "symmetry": "Au (∥ b)", "relative_intensity": 1, "raman_active": false, "kinetic_energy": "O 75%, Mg 19%"}, {"frequency_cm-1": 497, "symmetry": "Bg", "relative_intensity": null, "raman_active": true, "kinetic_energy": "O 100%"}, {"frequency_cm-1": 598, "symmetry": "Ag", "relative_intensity": null, "raman_active": true, "kinetic_energy": "O 100%", "motion": "stretches W–O"}, {"frequency_cm-1": 602, "symmetry": "Bu (⊥ b)", "relative_intensity": 21, "raman_active": false, "kinetic_energy": "O 94%", "motion": "stretches W–O"}, {"frequency_cm-1": 605, "symmetry": "Bg", "relative_intensity": null, "raman_active": true, "kinetic_energy": "O 100%", "motion": "stretches W–O"}, {"frequency_cm-1": 607, "symmetry": "Au (∥ b)", "relative_intensity": 100, "raman_active": false, "kinetic_energy": "O 96%", "motion": "stretches W–O"}, {"frequency_cm-1": 609, "symmetry": "Ag", "relative_intensity": null, "raman_active": true, "kinetic_energy": "O 100%", "motion": "stretches W–O"}, {"frequency_cm-1": 621, "symmetry": "Bu (⊥ b)", "relative_intensity": 97, "raman_active": false, "kinetic_energy": "O 97%", "motion": "stretches W–O"}, {"frequency_cm-1": 626, "symmetry": "Au (∥ b)", "relative_intensity": 0, "raman_active": false, "kinetic_energy": "O 94%", "motion": "stretches W–O"}, {"frequency_cm-1": 630, "symmetry": "Bu (⊥ b)", "relative_intensity": 83, "raman_active": false, "kinetic_energy": "O 95%", "motion": "stretches W–O"}, {"frequency_cm-1": 652, "symmetry": "Au (∥ b)", "relative_intensity": 0, "raman_active": false, "kinetic_energy": "O 90%", "motion": "stretches W–O"}, {"frequency_cm-1": 734, "symmetry": "Bg", "relative_intensity": null, "raman_active": true, "kinetic_energy": "O 98%", "motion": "stretches W–O"}, {"frequency_cm-1": 822, "symmetry": "Bg", "relative_intensity": null, "raman_active": true, "kinetic_energy": "O 100%", "motion": "stretches W–O"}, {"frequency_cm-1": 833, "symmetry": "Ag", "relative_intensity": null, "raman_active": true, "kinetic_energy": "O 100%", "motion": "stretches W–O"}]}, "structure": {"cell": {"a": 5.402, "b": 5.555, "c": 9.397, "beta": 124.95}, "sites": [["Ca", "4e", 0.2364, 0.0508, 0.7479], ["Mg", "2a", 0, 0, 0], ["W", "2d", 0.5, 0, 0.5], ["O", "4e", 0.1701, 0.1953, 0.4564], ["O", "4e", 0.2591, 0.7162, 0.451], ["O", "4e", 0.3481, 0.0276, 0.2595]], "relaxed_in": "r²SCAN", "starting_structure": "a measured one from the Crystallography Open Database"}, "measured": ["The measured highest Raman-active phonon that isn't an LO mode is 836 cm⁻¹, by Raman scattering, on a powder (Andrews et al., Dalton Transactions, 2015).", "A measured frequency includes anharmonicity, which a harmonic one leaves out, and a mode that the measurement doesn't see can lie higher."], "ground_state": {"method": "r²SCAN", "program": "dft", "energy_above_hull_meV_per_atom": 0, "magnetic_order": "none"}, "notes_on_the_results": {"notes": ["The second strongest line, at 621 cm⁻¹, is 97% as strong as the strongest, so a small error could make them change places.", "The Born charges, as means over directions and each element's atoms, are 2.45 for Ca, 2.68 for Mg, 6.83 for W and −2.40 for O."]}, "run_times": {"this_property": ["r²SCAN DFPT Γ-point phonons, permittivity and Born charges with their ground state (20 atoms, 36 k-points, 144-point k-mesh for the field's response in a reduced basis): 6.9 min on 16 vCPUs (AMD EPYC)."]}}